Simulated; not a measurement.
{"formula": "Y6Co2Al", "space_group": "Immm", "property": "orbital make-up of the electronic states", "method": {"name": "r²SCAN, with Löwdin's projections of the states", "program": "our DFT code", "known_error": "In our tests on 61 crystals, our DFT code and VASP agreed within 0.05 eV on a centre and 1 point on a share nine times in ten, but another choice of orbitals often changes a share by 10 to 60% of itself, and typically moves a centre by 0.1 eV, or by 0.3 for an early metal's d and 0.7 for a metal's p."}, "notes": ["Our DFT code projects the states on free atoms' orbitals, made orthogonal by Löwdin's method, and our own script averages over energy, so counts and shares are approximate.", "A shell's centre is the mean energy of the middle 80% of its filled states, over all its element's atoms, and its marks are the means around their 10% and 90% points. Its count includes its share of the bonds, so a formally empty shell has one too.", "Energies are from the Fermi level, and states are counted down to −12 eV, or −17 for Y 4d and Al 3p. A shell may have gaps between its marks, so its centre is a mean and needn't be a level. Weight in a distant band can pull a mark far out, and the centre too.", "Densities of states are of both spins, and are converged to about 5%, except beside narrow peaks and in dips. Those at the Fermi level are averaged over about 0.1 eV, so beside a steep edge they take in its tail.", "The rest of the states lies in shells that aren't named, such as most elements' outer s, or in no orbital, as between the atoms. Most metals' empty p shells aren't projected on, so their neighbours' counts and shares take in part of that weight.", "The d shell of Y is wide enough to take in part of the neighbours' states, so its weight in the filled states and at the Fermi level can be too high.", "The remaining notes are on the crystal's structure and ground state.", "r²SCAN puts the magnetic metals Cr, Fe and Co too low in energy beside many of their compounds, so one that has been made can seem unstable, most of all where that element is among its competing phases.", "r²SCAN can give a metal moments that are too large, or that the real one lacks, and can choose the wrong order."], "caution": "The crystal's structure or ground state is in some doubt; see the notes after the results.", "structure": {"cell": {"a": 9.478, "b": 9.608, "c": 9.955}, "sites": [["Y", "8l", 0, 0.293, 0.2289], ["Y", "8m", 0.202, 0, 0.1823], ["Y", "8n", 0.2861, 0.3156, 0], ["Co", "4g", 0, 0.1173, 0], ["Co", "4i", 0, 0, 0.3916], ["Al", "2b", 0, 0.5, 0.5], ["Al", "2d", 0.5, 0, 0.5]], "relaxed_in": "r²SCAN", "starting_structure": "a calculated one from the Open Quantum Materials Database"}, "values": {"filled_shells": {"Y 4d": {"electrons_per_atom": 2.1, "centre_eV": -1.44, "lower_mark_eV": -3.2, "upper_mark_eV": -0.3}, "Co 3d": {"electrons_per_atom": 7.9, "centre_eV": -1.91, "lower_mark_eV": -3.1, "upper_mark_eV": -0.7}, "Al 3p": {"electrons_per_atom": 2.6, "centre_eV": -1.54, "lower_mark_eV": -3.1, "upper_mark_eV": -0.5}}, "states_at_the_fermi_level_per_eV_per_atom": 0.7, "mean_states_per_eV_per_atom_in_ranges_from_the_fermi_level": {"−1.5 to 0 eV": 1.06, "−0.3 to 0 eV": 0.69, "0 to 0.3 eV": 0.61, "0 to 1.5 eV": 1.17}, "shares_at_the_fermi_level_percent": {"Y 4d": 59, "Co 3d": 21, "Al 3p": 5, "the rest": 15}, "states_at_the_fermi_level_per_eV_per_atom_of_its_element": {"Y 4d": 0.61, "Co 3d": 0.67, "Al 3p": 0.28}}, "ground_state": {"method": "r²SCAN", "program": "our DFT code", "energy_above_hull_meV_per_atom": 6, "magnetic_order": "ferrimagnetic", "kind_of_order_is_decided_in_this_method": false}, "notes_on_the_results": {"notes": ["Within 1.5 eV of the Fermi level the density of states, per eV and atom and averaged over about 0.1 eV, is highest (1.57) at +1.20 eV. Within 1.5 eV of the Fermi level it is lowest (0.49) at +0.25 eV.", "The remaining notes are on the crystal's structure and ground state.", "The magnetic order is undecided, since the lowest states are too close to rank with confidence."]}, "run_times": {"this_property": ["Our DFT code, r²SCAN single point with density of states (18 atoms, 6×6×6 k-mesh, 10×10×10 k-mesh for the density of states, spin-polarised): 3.3 min on 16 vCPUs (AMD EPYC)."]}}